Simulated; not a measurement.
{"formula": "WMn3Pd12", "space_group": "P4/mmm", "property": "Bader charges", "method": {"name": "r²SCAN, with Bader's analysis of the density", "program": "our DFT code", "known_error": "In our tests on over 100 crystals, our DFT code's and VASP's mean charges of an element differed by 0.01 e in the median, and by about 0.3 e at most, in perchlorates, where our DFT code's match a calculation with all the electrons."}, "notes": ["A Bader charge is not an oxidation state: in a salt it's usually smaller, and in an alloy it also counts how the atoms share the space.", "Our own script averages the atoms' charges, and gives any maximum of the density on a bond between two like atoms of a non-metal or metalloid to those atoms.", "Electrons between the atoms, as in an electride, count as an atom's unless the density has a maximum there.", "The values leave out spin–orbit coupling.", "The remaining notes are on the crystal's structure and ground state.", "r²SCAN can give a metal moments that are too large, or that the real one lacks, and can choose the wrong order."], "caution": "The crystal's structure or ground state is in some doubt; see the notes after the results.", "structure": {"cell": {"a": 3.899, "c": 15.645}, "sites": [["W", "1a", 0, 0, 0], ["Mn", "1b", 0, 0, 0.5], ["Mn", "2g", 0, 0, 0.2542], ["Pd", "1c", 0.5, 0.5, 0], ["Pd", "1d", 0.5, 0.5, 0.5], ["Pd", "2h", 0.5, 0.5, 0.2479], ["Pd", "4i", 0, 0.5, 0.1204], ["Pd", "4i", 0, 0.5, 0.3751]], "relaxed_in": "r²SCAN", "starting_structure": "a calculated one from the Alexandria database"}, "values": {"mean_charges_e": {"W": 1.17, "Mn": 0.95, "Pd": -0.34}, "mean_basin_volumes_Å3": {"W": 13.7, "Mn": 11.0, "Pd": 15.9}}, "ground_state": {"method": "r²SCAN", "program": "our DFT code", "energy_above_hull_meV_per_atom": 13, "magnetic_order": "ferromagnetic", "kind_of_order_is_decided_in_this_method": false}, "notes_on_the_results": {"notes": ["The remaining notes are on the crystal's structure and ground state.", "The magnetic order is undecided, since the lowest states are too close to rank with confidence."]}, "run_times": {"this_property": ["Our DFT code, r²SCAN single point with Bader charges (16 atoms, 1,152 k-points, spin-polarised): 67 s on 16 vCPUs (AMD EPYC)."]}}